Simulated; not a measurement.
{"formula": "Fe6CoSi", "space_group": "P4/mmm", "property": "magnetocrystalline anisotropy and orbital moments", "method": {"name": "r²SCAN with spin–orbit coupling, in the projected form, by second variation, summed by tetrahedra, without the spins' canting", "program": "dft", "known_error": "On 20 ferromagnetic metals in our tests, given their measured structures and orders, it had the measured easy direction for 16 and the anisotropy constant within a factor of two for 10, but another order can reverse its sign. r²SCAN has no unique form for spins that can tilt. On 60 random magnets with small cells, in the DFT code but with smearing, older PAW data and coarser k-meshes, the spin–orbit part in its multicollinear form, which we trust less, differed from the projected form's by a median of 21%, and had the other sign for 6."}, "notes": ["The anisotropy field is 2K/M, the magnetic hardness is √(K/μ₀M²), and the bound on the energy product is for a coercivity as large as that field.", "The anisotropy is for 0 K, and includes the dipolar energy. We haven't tested the orbital moments against measurements.", "An element's sites are numbered as they come in the structure.", "The remaining notes are on the crystal's structure and ground state.", "r²SCAN puts the magnetic metals Cr, Fe and Co too low in energy beside many of their compounds, so one that has been made can seem unstable, most of all where that element is among its competing phases.", "r²SCAN can give a metal moments that are too large, or that the real one lacks, and can choose the wrong order."], "values": {"anisotropy_constant_MJ_per_m3": 0.24, "anisotropy_energy_meV_per_magnetic_atom": 0.02, "easy_axis": "c", "direction_is_clear_of_the_k_point_error": true, "anisotropy_field_T": 0.28, "magnetic_hardness_parameter": 0.25, "bound_on_the_energy_product_kJ_per_m3": 419, "spin_magnetisation_T": 2.17, "orbital_moments_μB": {"spins along c": {"Fe1": 0.043, "Fe2": 0.045, "Fe3": 0.064, "Co": 0.075, "Si": -0.002}, "spins along a": {"Fe1": 0.046, "Fe2": 0.042, "Fe3": 0.06, "Co": 0.073, "Si": -0.002}}}, "structure": {"cell": {"a": 3.972, "c": 5.785}, "sites": [["Fe", "1a", 0, 0, 0], ["Fe", "1d", 0.5, 0.5, 0.5], ["Fe", "4i", 0, 0.5, 0.2549], ["Co", "1b", 0, 0, 0.5], ["Si", "1c", 0.5, 0.5, 0]], "relaxed_in": "r²SCAN", "starting_structure": "a calculated one from the Open Quantum Materials Database"}, "ground_state": {"method": "r²SCAN", "program": "dft", "energy_above_hull_meV_per_atom": 29, "magnetic_order": "ferromagnetic"}, "notes_on_the_results": {"notes": ["Spin–orbit coupling is added to the collinear state by second variation. In r²SCAN the spin moments within atomic spheres are Fe1 2.66, Fe2 2.57, Fe3 2.67, Co 2.02, Si −0.11 μB. The magnetic atoms are taken to be those of Fe1, Fe2, Fe3 and Co.", "The easy axis is c. Spins at right angles to it, along a, cost 0.0196 meV per magnetic atom more, so K = 0.240 MJ/m³, to within about 0.058 from the k-points and how they are summed.", "In meV per magnetic atom, the energy along a less that along c is made of +0.0211 from spin–orbit coupling in second variation with smearing, −0.0001 from removing the smearing and −0.0014 from the dipolar fields between the atoms (without a sample's shape). Half the change in each element's spin–orbit energy is Fe +0.0242, Co −0.0025, Si +0.0000. That splits what two elements cause together equally between them, and would add up to the first part if second order were exact.", "Orbital moments are means over a site's atoms, projected on orthogonalised (Löwdin) atomic orbitals, in second variation, and positive where parallel to the atom's spin.", "The dipolar part is summed over the spin density of the run without spin–orbit coupling. It leaves out each atom's field on itself, taking an atom to be all the points that lie nearest to it. With touching spheres as the atoms, it would be −0.0013 meV per magnetic atom, in place of −0.0014.", "In its projected form, r²SCAN sees the spin density only along the direction that is being tested, so a tilt of the spins away from that direction has no exchange field. Symmetry lets the spins cant when they lie along some of these directions. The projected form leaves out the energy of that canting, which can exceed the whole anisotropy, and reverse its sign.", "The finest k-mesh has 4,000 points. The directions' energies are summed on it by tetrahedra, which have no smearing but converge more slowly with the k-mesh. The density, the spin and orbital moments and the elements' shares have a Gaussian smearing of 0.1 eV. The PAW data and the cutoff, of 561 eV, are the defaults of the DFT code."]}, "run_times": {"this_property": ["r²SCAN single point (8 atoms, 500 k-points, spin-polarised): 15 s on 4 vCPUs (Intel Xeon).", "NumPy and SciPy, dipolar sum over the spin density: 3 s on 4 vCPUs (Intel Xeon).", "r²SCAN single point with force-theorem magnetic anisotropy, continued from the converged state (8 atoms, 500 k-points, 4,000-point k-mesh for the non-self-consistent bands, spin-polarised): 2.2 min on 4 vCPUs (Intel Xeon).", "Together these used 9.9 vCPU-minutes."]}}